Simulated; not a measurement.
{"formula": "Ni5Ir4", "space_group": "I4/mmm", "property": "magnetic moments under pressure", "method": {"name": "r²SCAN, from cells of slightly less and more volume with the shape and atoms relaxed, at 0 K", "program": "dft", "known_error": "In our tests of r²SCAN on three strongly magnetic metals, the net moment's fall with pressure was within 12% of the measured one in two of them, but three times too small in YFe₂, and in 29 crystals whose d ln m/d ln V was 1 or more, another meta-GGA found no magnetic order in half, and typically differed by a factor of two in the rest."}, "notes": ["The values leave out spin–orbit coupling.", "The remaining notes are on the crystal's structure and ground state.", "r²SCAN can give a metal moments that are too large, or that the real one lacks, and can choose the wrong order."], "values": {"log_moment_slope_with_log_volume": 3.77, "hydrostatic_bulk_modulus_GPa": 260}, "structure": {"cell": {"a": 7.732, "c": 3.716}, "sites": [["Ni", "2a", 0, 0, 0], ["Ni", "8h", 0.3354, 0.3354, 0], ["Ir", "8i", 0.3282, 0, 0]], "relaxed_in": "r²SCAN", "starting_structure": "a calculated one from the Alexandria database"}, "ground_state": {"method": "r²SCAN", "program": "dft", "energy_above_hull_meV_per_atom": 75, "magnetic_order": "ferromagnetic"}, "notes_on_the_results": {"notes": ["With 2% less and more volume (steps of 0.02 in ln V), and the shape and atoms relaxed, in the same magnetic order, the pressure changes by +5.50 and −4.92 GPa, which is a bulk modulus of 260 GPa. Each 1% of volume changes a by 0.37% and c by 0.26%.", "The integral of the spin density's size, which is 0.62 μB per atom, changes by −7.22% when squeezed and by +7.86% when stretched, so d ln m/d ln V is 3.77. The net moment changes by −0.345 and +0.377 μB per formula unit.", "The remaining notes are on the crystal's structure and ground state.", "Another structure of this formula, one from Alexandria in space group I4/mmm too but with its atoms arranged differently, lies 41 meV per atom below the crystal."]}, "run_times": {"this_property": ["r²SCAN relaxation in a fixed cell, 5 runs (9 atoms, 1,029 k-points, spin-polarised): from 11 s (1 step) to 27 s (3 steps) on 16 vCPUs (AMD EPYC), summing to 1.7 min."]}}